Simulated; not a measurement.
{"formula": "Ba5Sr2In5", "space_group": "R-3m", "property": "optical response and colour of a metal", "method": {"name": "r²SCAN", "program": "dft", "known_error": "In our tests on 21 metals, its reflectance near 633 nm missed the measured one by 4 percentage points in the median, but by 19 to 28 in copper, TiN and AuAl₂, and in an earlier test by 38 in VN."}, "notes": ["The spectrum is that of independent particles, without local fields or spin–orbit coupling. The free electrons' damping isn't calculated, but taken as 0.1 eV. The transitions between bands are smeared by 0.1 eV, and their lifetimes, which would smooth peaks and dips, are left out.", "A reflectance is a flat surface's at normal incidence, and the colour is that of its mirror reflection in daylight. They and ε are means over polarisations. The film is free-standing and has that mean ε, and the sunlight is AM1.5G. The sphere is far smaller than the wavelength, and a value for a range is a mean over photon energy.", "The lowest plasmon is taken as the first energy at which ε₁ rises through zero with an ε₂ under 2, or under 5 if that zero is sharp. The strongest peak of energy loss can lie far higher. Over 8 eV ε₁ often grazes zero, so the plasmon can be many eV wide, and another zero could have counted. Its energy hasn't been tested against measurement."], "values": {"unscreened_plasma_energy_of_free_electrons_eV": 1.65, "polarisation_of_plasmon_and_onset": "none, as they are those of the mean ε", "lowest_plasmon_eV": 9.13, "interband_onset_eV": null, "reflectance_percent": {"450 nm": 42, "550 nm": 53, "633 nm": 58, "650 nm": 58}, "permittivity_at_633_nm": {"ε1": -6.2, "ε2": 11}, "interband_ε2": {"0.5 eV": 79, "0.75 eV": 43, "1 eV": 32, "1.25 eV": 29, "1.5 eV": 18, "2 eV": 10, "3 eV": 6.5, "5 eV": 3.2}, "plasmonic_quality_−ε1/ε2_at_633_nm": 0.57, "colour_CIELAB": {"L*": 78, "a*": 1, "b*": 11, "C*": 11}, "sunlight_absorbed_by_an_opaque_piece_percent": 42, "daylight_through_a_10_nm_film_percent": 44, "width_of_hyperbolic_range_eV": 0.0, "absorption_of_a_small_sphere_in_water_um2_per_um3": {"400 to 700 nm": 33, "700 to 1350 nm": 6.6}, "mean_interband_ε2_from_800_to_2500_nm": 37}, "structure": {"cell": {"a": 5.971, "c": 47.582}, "sites": [["Ba", "3a", 0, 0, 0], ["Ba", "6c", 0, 0, 0.1877], ["Ba", "6c", 0, 0, 0.2792], ["Sr", "6c", 0, 0, 0.4294], ["In", "3b", 0, 0, 0.5], ["In", "6c", 0, 0, 0.1055], ["In", "6c", 0, 0, 0.3539]], "relaxed_in": "r²SCAN", "starting_structure": "a calculated one from the Alexandria database"}, "ground_state": {"method": "r²SCAN", "program": "dft", "energy_above_hull_meV_per_atom": 74, "magnetic_order": "none"}, "notes_on_the_results": {"notes": ["The free electrons' plasma energy is 1.65 eV (1.7 across c and 1.6 along c). With the transitions between bands, the lowest plasmon lies at 9.13 eV, where the mean ε₁ rises through zero and ε₂, with the free electrons' part, is 0.43.", "The mean ε₂ of the transitions between bands is already over 1 at 0.3 eV, the lowest energy that is looked at, so no onset is given. A clear window, in which it stays under 1 just above the plasmon, is looked for only where the plasmon lies under 5 eV.", "At 633 nm, depending on the polarisation, it reflects 57% across c and 62% along c, a contrast of 5 points.", "The absorption of a small sphere of it in water has no strong, clear peak between 0.5 and 5 eV, but rises to 105 μm² per μm³ by 5 eV. The sphere's plasmon needs ε₁ near −3.5 and a small ε₂.", "From 0.78 eV to 0.99 eV, ε₁ is negative for one polarisation and positive for another, and that is the widest of several such stretches. But to count as hyperbolic it has to be larger in size than ε₂ in both, and no such range is 0.05 eV wide. Within that stretch it comes nearest at 0.88 eV, where ε is −11 + 36i across c and 2.9 + 36i along c."]}, "run_times": {"this_property": ["r²SCAN single point with independent-particle optics (12 atoms, 128 k-points, 232 bands, k·p interpolation between the k-points): 2.4 min on 4 vCPUs (AMD EPYC)."]}}